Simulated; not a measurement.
{"formula": "YAuSi", "space_group": "P6_3/mmc", "property": "core-level shift in X-ray photoemission", "of": {"line": "Si 2p", "reference": "silicon, in space group 227"}, "method": {"name": "r²SCAN without spin–orbit coupling, with a core electron lifted to the Fermi level on one atom in a supercell of 108 atoms, and the valence electrons relaxed (ΔSCF). Our own script subtracts the reference crystal's result", "program": "VASP 6.6.1, with our DFT code and pydefect 0.10.1 for a charged supercell's images", "known_error": "In our tests on 43 lines of metals it missed the measured shifts by 0.3 eV on average, and Pd's and Pt's in intermetallics were about 0.6 too high."}, "notes": ["The reference is counted from its valence band's top, so the shift is higher than it would be from its Fermi level, by up to its gap. The reference's hole is corrected for its periodic images, and that is subtracted with it.", "A positive shift is a higher binding energy than the reference's. The initial-state part is from the level's depth in the ground state, and the screening part is positive where the hole is screened less well than in the reference. Satellites, vibrations and surfaces are left out.", "The level's depth is from the crystal's own cell, and the screening part from two runs of the supercell with the same settings, with the hole and without. There the hole's atom is a species of its own, and the others may have softer PAW files.", "The reference was calculated at its measured structure.", "The remaining notes are on the crystal's structure and ground state.", "A measured crystal that otherwise matches it is reported with a distortion to a lower symmetry, which the calculated one lacks."], "structure": {"cell": {"a": 4.247, "c": 7.947}, "sites": [["Y", "2a", 0, 0, 0], ["Au", "2c", "1/3", "2/3", 0.25], ["Si", "2d", "1/3", "2/3", 0.75]], "relaxed_in": "r²SCAN", "starting_structure": "a measured one from the Crystallography Open Database"}, "values": {"binding_energy_from_the_fermi_level_eV": 98.64, "binding_energy_shift_eV": -0.15, "initial_state_part_eV": 0.24, "screening_part_eV": -0.4, "counted_from": "the Fermi level", "reference_counted_from": "the valence band's top"}, "ground_state": {"method": "r²SCAN", "program": "our DFT code", "energy_above_hull_meV_per_atom": 0, "magnetic_order": "none"}, "notes_on_the_results": {"notes": ["The remaining notes are on the crystal's structure and ground state.", "The crystal's relaxation began in space group P6_3mc with 6 atoms in the primitive cell, and ended within 0.03 Å of the higher symmetry of space group P6_3/mmc."]}, "run_times": {"this_property": ["Our DFT code, r²SCAN DFPT permittivity and Born charges with their ground state (2 atoms, 9×9×9 k-mesh, further k-points of its own for the field's response): 3 s on 4 vCPUs (AMD EPYC).", "pydefect, image-charge correction: 2 s on 4 vCPUs (AMD EPYC).", "Its runs, timed or not, include those on its reference."]}}